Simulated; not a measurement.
{"formula": "AgSnBr3", "space_group": "P2_1/m", "property": "effective masses", "method": {"name": "r²SCAN+rVV10 without spin–orbit coupling or phonons, as the bare bands' conductivity masses, averaged over each edge's carriers at 300 K", "program": "The DFT code and BoltzTraP2 26.3.1", "known_error": "In our tests against HSE06 with spin–orbit coupling, r²SCAN's mean masses were 8% off for the electrons of 12 semiconductors and 13% off for the holes of nine, which were mostly too light."}, "notes": ["The layers lie in the ab plane.", "A carrier's mass is the harmonic mean over directions.", "The distance to the next band is the least at one k-point, among the states within 0.1 eV of the edge.", "Spin–orbit coupling on its heavy atoms can change the masses markedly.", "Coordinates of k are in the reciprocal axes of the conventional cell.", "The remaining notes are on the crystal's structure and ground state.", "r²SCAN+rVV10 puts Cu's and Ag's filled d levels too high, so such a compound's gap is typically 1 to 2 eV too narrow, and can close."], "caution": "The crystal's structure or ground state is in some doubt; see the notes after the results.", "structure": {"cell": {"a": 5.974, "b": 4.185, "c": 11.823, "beta": 101.66}, "sites": [["Ag", "2e", 0.2209, 0.25, 0.4339], ["Sn", "2e", 0.321, 0.25, 0.8101], ["Br", "2e", -0.1433, 0.25, 0.7283], ["Br", "2e", 0.7027, 0.25, 0.4003], ["Br", "2e", 0.7723, 0.25, 1.0443]], "relaxed_in": "r²SCAN+rVV10", "starting_structure": "a calculated one from the Alexandria database"}, "values": {"electron_mass_mₑ": 0.52, "electron_masses_by_direction_mₑ": {"along b": 0.28, "at 26° from [101]": 0.68, "at 11° from [10−1]": 1.3}, "electron_mass_within_layers_mₑ": 0.43, "electron_density_of_states_mass_mₑ": 0.93, "effective_density_of_conduction_states_at_300_K_per_cm3": 2.3e+19, "conduction_bottom_at": "near k = (0.16, 0, 0.39)", "distance_to_the_next_conduction_band_eV": 0.02, "hole_mass_mₑ": 2.0, "hole_masses_by_direction_mₑ": {"along b": 1.2, "at 19° from the normal to the bc plane": 2.2, "at 19° from c": 3.8}, "hole_mass_within_layers_mₑ": 1.6, "hole_density_of_states_mass_mₑ": 4.1, "effective_density_of_valence_states_at_300_K_per_cm3": 2.1e+20, "valence_top_at": "near k = (0.5, 0.2, 0)", "distance_to_the_next_valence_band_eV": 0.0}, "ground_state": {"method": "r²SCAN+rVV10", "program": "dft", "energy_above_hull_meV_per_atom": 20, "magnetic_order": "none"}, "notes_on_the_results": {"notes": ["The remaining notes are on the crystal's structure and ground state.", "The crystal's relaxation moved far from the starting structure."]}, "run_times": {"this_property": ["r²SCAN+rVV10 single point with band energies, 6 runs (10 atoms, 36 k-points): from 5 s (bands at 208 k-points) to 11 s (bands at 283 k-points) on 16 vCPUs, summing to 48 s.", "r²SCAN+rVV10 single point with band energies (10 atoms, 36 k-points, bands at 2 k-points): 12 s on 4 vCPUs (Intel Xeon).", "BoltzTraP2, band interpolation and Boltzmann transport (10 atoms, 7 bands, 762 irreducible k-points): 33 s on 4 vCPUs (AMD EPYC).", "Together these used 16 vCPU-minutes."]}}